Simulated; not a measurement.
{"formula": "Rb2Li2PuO6", "space_group": "R-3m", "property": "effective masses", "method": {"name": "r²SCAN without spin–orbit coupling or phonons, as the bare bands' conductivity masses, averaged over each edge's carriers at 300 K", "program": "The DFT code and BoltzTraP2 26.3.1"}, "notes": ["A carrier's mass is the harmonic mean over directions.", "The distance to the next band is the least at one k-point, among the states within 0.1 eV of the edge.", "A density-of-states mass is that of one band with both spins which would hold as many carriers.", "The moments are held in their order, which a real crystal may have lost at 300 K. Another order, even of nearly the same energy, can halve or double a heavy mass.", "Values are capped at 50 mₑ. A heavier mass is only rough, and the interpolation's noise can make it far too light.", "In reality an actinide's 5f bands are much changed by spin–orbit coupling and by correlation, which are left out, so the figures for any edge that is made of them are only a rough guide.", "Coordinates of k are in the reciprocal axes of the conventional cell.", "The remaining notes are on the crystal's structure and ground state.", "The ground state's two gaps alone don't show whether spin–orbit coupling has inverted the bands.", "With spin–orbit coupling a gap in r²SCAN is usually too narrow, unless the bands are inverted, so it needn't be nearer the real one than the gap without.", "r²SCAN can choose the wrong magnetic order, or give one to a crystal that really has none."], "caution": "Some of these results are doubtful; see the notes after them.", "values": {"electron_mass_mₑ": "over 50", "electron_masses_by_direction_mₑ": {"in the ab plane": "over 50", "along c": "over 50"}, "electron_density_of_states_mass_mₑ": 24, "effective_density_of_conduction_states_at_300_K_per_cm3": 2.9e+21, "conduction_bottom_at": "zone-boundary point k = (0, 0, 1.5)", "distance_to_the_next_conduction_band_of_its_spin_eV": 1.05, "distance_to_the_conduction_bottom_of_the_other_spin_eV": 0.12, "hole_mass_mₑ": 5.8, "hole_masses_by_direction_mₑ": {"in the ab plane": 5.2, "along c": 7.2}, "hole_density_of_states_mass_mₑ": 8.4, "effective_density_of_valence_states_at_300_K_per_cm3": 6.1e+20, "valence_top_at": "zone-boundary point k = (0.5, 0, 0.5)", "distance_to_the_next_valence_band_of_its_spin_eV": 0.06, "distance_to_the_valence_top_of_the_other_spin_eV": 0.05}, "structure": {"cell": {"a": 5.913, "c": 17.158}, "sites": [["Rb", "6c", 0, 0, 0.2191], ["Li", "6c", 0, 0, 0.4045], ["Pu", "3a", 0, 0, 0], ["O", "18h", 0.1532, 0.8468, 0.0684]], "relaxed_in": "r²SCAN", "starting_structure": "a calculated one from the Alexandria database"}, "ground_state": {"method": "r²SCAN", "program": "dft", "energy_above_hull_meV_per_atom": 110, "magnetic_order": "ferrimagnetic"}, "notes_on_the_results": {"notes": ["Electrons, whose edge lies at the zone-boundary point k = (0, 0, 1.5): 190 mₑ in the ab plane and 1600 along c, with a harmonic mean of 270. Their density-of-states mass, that of one band with both spins which would hold as many carriers as all their valleys do, is 23.6 mₑ. At the edge's own wavevector, the next band of its spin lies 1.13 eV higher. Among the states within 0.1 eV of the edge, that vertical distance falls to about 1.05 eV. The other spin's edge lies about 0.12 eV higher.", "HSE06 puts the conduction bottom at Γ, so the electrons' masses may differ from these.", "HSE06 puts the valence top at Γ, so the holes' masses may differ from these.", "The gap of these bands, 0.66 eV, is well under HSE06's, 2.49, so their edges may be other states than the real ones, or have other shapes.", "The remaining notes are on the crystal's structure and ground state.", "Where a spin is spread over several atoms, as here, the gap in r²SCAN was typically about half of HSE06's in our tests."], "on_the_method": {"known_error": "We have no test on magnets or on bands as narrow as its electrons' and holes', whose masses depend strongly on the functional, and whose real carriers often hop as small polarons."}}, "run_times": {"this_property": ["r²SCAN single point with band energies, 4 runs (11 atoms, 245 k-points, spin-polarised): from 9 s (bands at 44 k-points) to 26 s (bands at 320 k-points) on 16 vCPUs, summing to 64 s.", "BoltzTraP2, band interpolation and Boltzmann transport (11 atoms, 13 bands, 249 irreducible k-points): 8 s on 4 vCPUs (Intel Xeon).", "Together these used 18 vCPU-minutes."]}}